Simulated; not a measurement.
{"formula": "SrInTaO5", "space_group": "C2/c", "property": "dielectric response", "method": {"name": "r²SCAN perturbation theory, at 0 K", "program": "dft", "known_error": "In our tests against measurements, in r²SCAN, electronic permittivities under 5, in transition metals' compounds, were typically 10% off (4 crystals), and static ones over 40 were from 6 to 130% too high, the largest worst (8, mostly measured at room temperature)."}, "notes": ["The indices and the reflectance, at normal incidence, hold well below the gap and above the vibrations, and the polarisability is by Clausius and Mossotti's relation. A single permittivity is a mean over directions, and the single index and the reflectance follow from the mean electronic permittivity. The principal indices are listed lowest first, and the birefringence is their spread.", "Tensors have x along a and y in the plane of a and b, and a Born tensor is that of the atom at its site's listed position, with a row for each direction of the field. An element's sites are numbered in the structure's order.", "The listed frequencies are harmonic, at Γ and transverse, with each degenerate set given once. Stability away from Γ wasn't calculated.", "The values leave out spin–orbit coupling.", "The remaining notes are on the crystal's structure and ground state.", "In a wide-gap oxide of Ti, V, Nb, Ta, Mo or W, the gap in r²SCAN is typically 0 to 15% below the measured edge of absorption, by our tests."], "structure": {"cell": {"a": 7.091, "b": 9.601, "c": 7.678, "beta": 113.99}, "sites": [["Sr", "4e", 0, 0.3234, 0.25], ["In", "4e", 0, 0.6885, 0.25], ["Ta", "4a", 0, 0, 0], ["O", "4e", 0, 0.0516, 0.25], ["O", "8f", 0.0956, 0.196, 0.5801], ["O", "8f", 0.2068, 0.4515, 0.9198]], "relaxed_in": "r²SCAN", "starting_structure": "a guess, made by putting other elements into a known structure and scaling its cell"}, "values": {"static_permittivity": 65.2, "electronic_permittivity": 3.98, "ionic_permittivity": 61.2, "refractive_index": 1.99, "principal_refractive_indices": [1.966, 1.99, 2.028], "birefringence": 0.062, "reflectance_below_the_gap": 0.11, "electronic_polarisability_Å3_per_formula_unit": 14.2, "static_permittivity_tensor": [[56.1, 0, -60.4], [0, 15.8, 0], [-60.4, 0, 124]], "electronic_permittivity_tensor": [[3.87, 0, -0.03], [0, 3.96, 0], [-0.03, 0, 4.11]], "born_charges_e": [{"site": "Sr", "mean": 2.52, "tensor": [[2.52, 0, 0.27], [0, 2.65, 0], [0.28, 0, 2.38]]}, {"site": "In", "mean": 3.17, "tensor": [[3.01, 0, 0.48], [0, 3.5, 0], [-0.09, 0, 3.01]]}, {"site": "Ta", "mean": 7.05, "tensor": [[6.91, 0.24, -0.91], [0.65, 6.31, 0.09], [0.01, 0.28, 7.92]]}, {"site": "O1", "mean": -2.98, "tensor": [[-1.95, 0, 1.74], [0, -1.72, 0], [1.82, 0, -5.29]]}, {"site": "O2", "mean": -2.37, "tensor": [[-1.77, 0.09, 0.13], [-0.15, -3.27, -0.64], [0, -0.79, -2.07]]}, {"site": "O3", "mean": -2.5, "tensor": [[-3.48, -0.73, -0.92], [-0.95, -2.09, -0.36], [-1.01, -0.36, -1.94]]}], "infrared_active_frequencies_cm-1": [42, 75, 91, 98, 126, 149, 150, 165, 187, 205, 222, 236, 299, 315, 318, 343, 372, 382, 401, 505, 573, 590, 654, 741], "permittivity_that_each_adds": [44.0, 1.27, 3.56, 0.07, 0.71, 0.16, 1.04, 1.21, 0.02, 2.55, 0.82, 0.98, 0.88, 0.64, 0.75, 0.02, 0.3, 0.28, 0.0, 0.91, 0.36, 0.44, 0.18, 0.0], "other_optical_frequencies_cm-1": [46, 82, 90, 105, 137, 147, 172, 180, 265, 299, 346, 347, 396, 397, 469, 490, 620, 641, 654, 815, 879], "highest_polar_longitudinal_frequency_cm-1": 774}, "ground_state": {"method": "r²SCAN", "program": "dft", "energy_above_hull_meV_per_atom": 105, "magnetic_order": "none"}, "notes_on_the_results": {"notes": ["Of the 61.2 that the ions add to the mean permittivity, 44.0 comes from the vibration at 42 cm⁻¹ (kinetic energy 63% Ta, 18% In and 17% O). The polar vibrations' mean frequency, weighted by what each adds and taken over inverse squares, is 48 cm⁻¹.", "The lowest optical vibration's kinetic energy is 63% Ta, 18% In and 17% O, and the highest one's 99% O.", "The structure's symmetry forbids piezoelectricity."]}, "run_times": {"this_property": ["r²SCAN DFPT Γ-point phonons, permittivity and Born charges with their ground state (16 atoms, 45 k-points, further k-points of its own for the field's response): 56 s on 16 vCPUs (Intel Xeon)."]}}